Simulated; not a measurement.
{"film": "Al3Sc", "face": "Al₃Sc(111)", "precursor": "Sc(N(CH3)2)3", "co_reactants": ["Al(C2H5)3"], "about": "A calculated cycle of thermal atomic layer deposition (ALD), in growth on one face of the film itself, so it says nothing of nucleation on another material. Its values are calculated, and use a measurement only where they say so. The precursor and the process may never have been tried, and volatility wasn't calculated. * marks an adsorbed species, (g) a gas and (s) a solid. Formulas show which atoms are joined, and no multiple bonds.", "caveat": "In rev-vdW-DF2's tests of this slab with Cl, CO and an adatom, a finer k-mesh than the energies' moved an energy of adsorption by up to 0.03 eV (2.3%), a wider cell (where the site was the same) by 0.04 eV (2.8%), and more held layers by 0.11 eV (7.6%), where the percentages are of those energies' mean size.", "series": ["Thermal ALD on Al₃Sc(111) with Al(C2H5)3, in which the metal's precursor changes", "Thermal ALD on Al₃Sc(111) from Sc(N(CH3)2)3, in which the co-reactant changes", "Thermal ALD from Sc(N(CH3)2)3 and Al(C2H5)3, in which the film or its face changes"], "conditions": "Sc(N(CH3)2)3 at 10 Pa for 2 s, then Al(C2H5)3 at 100 Pa for 10 s, each followed by 5 s in vacuum. Single Sc(N(CH3)2)3 units are in equilibrium with larger molecules, which are taken to land as such units with no barrier. Single Al(C2H5)3 units are in equilibrium with larger molecules, which are taken to land as such units with no barrier.", "method": {"slab": "The slab was cut from the crystal at rev-vdW-DF2's lattice (a = 4.094 Å), and is 7.3 Å thick, with its lowest 50% of atoms held and Al and Sc outermost. In rev-vdW-DF2 it had the lowest surface energy of 9 endings of 5 low-index faces that aren't polar, each in its smallest cell, at chemical potentials midway between those of the film's equilibria with its two neighbouring solids.", "dft": "Plane-wave PAW DFT in our DFT code. Each adsorbed fragment and each step was calculated alone on a slab about 11 to 14 Å wide. Learned potentials proposed poses and paths, and rev-vdW-DF2 gave the structures and the adsorbates' harmonic vibrations. r²SCAN+rVV10, optB88-vdW and RPBE are single points on those. optB88-vdW is close kin to rev-vdW-DF2, so their agreement shows little. RPBE has no dispersion, and can leave a molecule unbound on those structures, which acts as a false barrier to its landing, so its kinetics means little for bulky precursors.", "network": "The steps were listed by rule: the loss of each ligand, the scissions of small fragments, chosen transfers of H and of ligands, and the ways to volatile products. A step outside that list may be faster. A metal complex or silane that any of our cycles doses is taken only in the pose in which it lands, even where a step makes it on the face. Some have a form that is lower by 0.2 to about 2 eV, so such a step can be far too slow. A larger ligand breaks down only by the one or two routes that a rough search with the learned potential PET-MAD found easiest, and takes H in one order. That choice matters: for one Ru precursor, adding other cycles' carbon fragments cut the growth 7 to 600 times, and the precursor's own deposition thousands of times. The co-reactant by itself runs on all this cycle's steps, which depend on the precursor's ligands, so its own deposit, and whether growth counts as self-limited, can differ greatly between cycles on one face.", "rates": "Harmonic transition-state theory, on the adsorbates' own modes less a saddle's lowest, with those under 50 cm⁻¹ raised to that, and ideal gases with their full entropy. There's no tunnelling, and equivalent paths count once. Diffusion and a molecule's landing in its adsorbed state are assumed to have no barrier. An atom joins or leaves a solid, with no barrier, as a bare adatom. On a flat face a lone one usually lies well above the solid, so the last ligand may leave more easily at a real step or island. A metal atom can also do so with one of the face's O, as at a kink, and in a further run with one halogen. Either can give etching, which may or may not be real. Where DFT's layers of a compound film's own elements, or of Al or Zn, gather into islands, atoms also pass straight between those and the solids, which can speed etching as well as growth, though a step's values are a lone adatom's. Other atoms first have to leave theirs.", "simulation": "Our own mean-field rate equations, with 15 sites a nm² and nothing fitted to measurements, ran from the clean face for up to 100 cycles. Residues can go on building up for thousands, so even a growth that isn't marked as still changing may later fall, or stop. By-products never return, one with a metal, Si or B but no C or H leaves no faster than its vapour pressure in that functional allows (where it isn't also a reactant, and the calculated solids and 100 Pa of O2 can make it up; RPBE's is often many powers of ten above the others', and can give false etching), and the face keeps its structure. In a cycle, residues stay on top and block the face, and a solid that their chemical potentials favour is only noted. The precursor was also run by itself, on the steps that all its cycles on this face share, and once more with its metal's carbides, nitrides, oxides and phosphides free to grow and one atomic layer of the film within reach. Any carbon of its own can also become graphite, with no barrier, in a third such run, and in no other. In those three its own O, and its N except on a nitride, are crowded as its other fragments are. No other solid has a surface of its own, so the model can miss the growth of an oxide that ends a real window. The cycles ended sooner only where they repeated exactly, or were very slow to integrate. Any others are marked as still changing if their deposit varied by over 5% plus 0.005 atoms a nm² in the last 30, unless they swing. A swing's mean can depend on the time steps. The metal and each calculated compound of the film's two elements can grow, with no barrier to nucleation or to mixing, though a bare metal atom reaches a compound only through its pure solid, and one atomic layer of the earlier film can react in each cycle, or in the whole of a reactant's run by itself. Many windows rest on that depth. Bare foreign adatoms that are under 1e-20 a site name no solid, unless the face also holds islands of them, or bare carbon chains.", "crowding": "A fragment's binding weakens as in DFT's layers of it, or of one with the same two or more atoms other than H, and steeply beyond the densest, which a small cell can make too sharp for a large ligand. Any other, and NH3, is raised by the layer's spreading pressure times its van der Waals footprint, and if it's volatile by at most its binding. Any attraction in DFT's layers is left out, unless single atoms gather into islands. A gas with a calculated vapour pressure counts as volatile above 1e-4 Pa, a sharp switch that can itself start or stop the growth. Only this cycle's own layers lend their curves, so another cycle on this face may crowd the same fragment differently. A molecule that may lie on top of the layer takes almost no room, so one that evaporates slowly can pile up past a layer. A metal complex's saddle is raised as its reactants are, and any other by the mean of its two sides. There are no hydrogen bonds between unlike species, so NH3 and H2O are hindered too much. In 5678 of our rev-vdW-DF2 calculations of a fragment or a saddle in a layer of another, made after this rule was chosen, the mean rise was 0.52 eV, and 0.80 eV by this rule, whose mean error was 0.50 eV (77% of the rises' mean size). 40% of those layers were of O, CO, Cl or F, and 75% on pure metals. A full layer can jam, since a step's products need their whole size in it, which can give a false lack of growth. Growth can be very sensitive to those sizes: making one residue 7% smaller cut one cycle's a hundredfold, and giving fragments that differ only in H their own sizes, in place of one, moved some onsets by over 200 K, in several functionals alike. The model also assumes that H crowds only H, that bare metal atoms crowd only each other, that a co-reactant's own O, N, halogen, Si, B, Al or Zn species crowd only each other (but for O beside a halide or oxide precursor), and that all the rest crowd each other. In DFT's layers those groups do crowd each other. The assumption stands in for a real layer's defects and for reactions on top of it, so the groups' amounts can add up to more than a real face holds. One further run has a single group. Where a layer was calculated in two cells, and its lone fragment binds more strongly in the wider one than in the narrower, that gain is left out, as is any smaller repulsion."}, "checks_against_measurements": ["This model missed our pass mark against published processes (70% of each outcome right, and temperatures within 50 K, better than guessing their median and 75% in order). So did an earlier version, whose cases guided its changes. It ran at its own doses, on flat faces, and is fitted to no case, but wasn't built blind to any. Growth counted, self-limited or not, at any temperature that the paper tried, unless one foreign solid stayed favoured. The figures are rev-vdW-DF2's. Its new cases are too few for a pass. Of 6 processes that grew the metal, it grew it in 3, but all of those are just old cases with one more dose. In 6 that grew an oxide or a nitride, it grew no metal, but nothing else either. For 7 precursors, its temperatures of decomposition were a mean 219 K from the published ones (42% of the absolute temperature; +162 K with its sign), or 120 K (23%; +40 K) if their carbon can become graphite, against 85 K for guessing their median. Many of the published ones are only upper bounds, and one is disputed. On the old cases, which are no test of the changes, it grew the metal in 19 of the 24 that did (RPBE in 4, and rev-vdW-DF2 in 2 if every adsorbate crowds every other), and wrongly in 3 of the 11 that didn't. It was off by 78 K (16%; +58 K) in 18 lowest reported temperatures of growth, against 47 K for guessing, and by 267 K (50%; +255 K) in 8 of decomposition, or 126 K (24%; +37 K) with graphite, against 86 K. Temperatures outside 50 to 650 °C count as those ends, and without graphite 9 of the 15 precursors didn't decompose below 650 °C. Most of the processes that grew the metal burn the ligands of Ru, Rh or Ir, and none confirms the model's growth from a chloride, or of a silicide or an aluminide.", "Against the tabulated enthalpies of 26 whole reactions of 12 precursors (halides, carbonyls and RuO₄), for each molecule of precursor, the mean absolute error was 1.57 eV (47% of the mean size) in rev-vdW-DF2, 1.59 (47%) in r²SCAN+rVV10, 1.94 (57%) in optB88-vdW and 1.76 (52%) in RPBE. Every one was too far uphill in every method, so the methods' spread doesn't show this error. VASP repeated three of them in all but RPBE, and was a further 0.05 to 0.36 eV uphill (2% to 13% of the error). In rev-vdW-DF2, 93 differences between them of over 0.3 eV (5.1 on average) were 15% off, and 95% had the right sign. So rev-vdW-DF2 missed our pass mark (0.5 eV and 15%). For 3 that burn two precursors' ligands, the mean absolute error was 5.53 eV (8.9% of the mean size) in rev-vdW-DF2, 4.46 (7.1%) in r²SCAN+rVV10, 5.67 (9.1%) in optB88-vdW and 4.88 (7.8%) in RPBE. So rev-vdW-DF2 missed our pass mark (the same).", "Against 15 barriers of small molecules on Ru, Rh, Ir and NiAl, derived from measurements (three are those of functionals that match molecular beams, one of them RPBE), the mean absolute error was 0.41 eV (46% of the mean size) in rev-vdW-DF2, 0.50 (55%) in r²SCAN+rVV10, 0.35 (39%) in optB88-vdW and 0.16 (18%) in RPBE. On average rev-vdW-DF2 put the 7 from the gas 0.56 eV (77%) too low, the 5 splittings on the surface 0.29 eV (31%) too low and the 3 recombinations 0.28 eV (22%) too high. In rev-vdW-DF2, 29 differences between them of over 0.2 eV (0.87 on average) were 58% off, and 86% had the right sign. So rev-vdW-DF2 missed our pass mark (0.2 eV and 25%, with differences under 50% off and 85% right in sign). RPBE met it. Trends between faces are barely tested. No measured case had a halogen, a precursor or a large ligand, or was on Mo or a silicide.", "Against 9 binding energies of H, O and small molecules on Ru, Rh and Ir, derived from measurements, the mean absolute error was 0.33 eV (29% of the mean size) in rev-vdW-DF2, 0.49 (43%) in r²SCAN+rVV10, 0.33 (29%) in optB88-vdW and 0.29 (25%) in RPBE. In rev-vdW-DF2, all of them were too strong. RPBE's error is mostly that of NH₃ and two alkanes, which it binds too weakly or not at all. In rev-vdW-DF2, 7 differences between them of over 0.2 eV (0.61 on average) were 25% off, and 100% had the right sign. So rev-vdW-DF2 missed our pass mark (0.2 eV and 25%, with differences under 50% off and 85% right in sign). Trends between faces are barely tested. No measured case had a halogen, a precursor or a large ligand, or was on Mo or a compound."], "this_network": {"fragments": 52, "steps": {"with a saddle": 85}, "layers": 15}, "how_steps_are_given": "Each functional's list is the reaction energy and the barrier (electronic, in eV), and log10 of the rate constant per second at 200, 300 and 400 °C. All are for the bare face, and count from reactants that lie apart, so crowding changes them. A rate is the constant times each reactant's coverage, and a landing's is for one site at its dose's pressure. The bonds and the prefactor are rev-vdW-DF2's, and the prefactor goes with the electronic barrier at 300 °C. The lists of fastest steps rank only scissions, chosen transfers and desorption, and not additions or most other reverse steps, which may be faster.", "cycle": {"simulation": "rev-vdW-DF2's at 400 °C", "outcome": "the cycles deposit an excess of the co-reactant's metal, with solid C favoured; the co-reactant by itself, from the clean face, goes on depositing its own metal", "route": "A closed route for one unit of film, which doesn't run at any useful rate. It's pieced together from the commonest steps in any of that simulation's cycles, with a preference for taking up a co-reactant and for ordinary by-products.", "net": {"reaction": "Sc(N(CH3)2)3(g) + 3 Al(C2H5)3(g) → Al3Sc(s) + 3 CH3NCH2(g) + 9 C2H4(g) + 6 H2(g)", "electronic energy, and free energy at 200, 300 and 400 °C with each gas at 1 bar, in eV": {"rev-vdW-DF2": [10.6, 0.24, -1.56, -3.35], "r²SCAN+rVV10": [11.88, 1.52, -0.28, -2.07], "optB88-vdW": [10.91, 0.55, -1.25, -3.04], "RPBE": [9.23, -1.13, -2.93, -4.72]}, "agreement": "The functionals agree on the sign at 300 °C, where they differ by up to 2.65 eV, or 176% of its mean size.", "by_other_methods": {"about": "Enthalpy at 298 K, partly from measurement. The gases and the solid's free atoms are in each method, in Gaussians, with rev-vdW-DF2's vibrations. The atoms condense by their elements' measured enthalpies of sublimation (CRC Handbook, 2000), and a compound forms from its elements in rev-vdW-DF2. It has no spin–orbit coupling, whose lowering of a heavy atom would put deposition further downhill. No rate or simulation uses it. Against the tabulated enthalpies of 12 reductions of gaseous halides and oxides by H₂, the mean absolute error was 0.46 eV (20% of the mean size) in ωB97M-V, 0.55 (23%) in ωB97M(2) and 0.35 (15%) in CCSD(T). So ωB97M-V missed our pass mark (0.5 eV and 15%). On the 26 reactions by which the slabs' methods were checked, the mean absolute error was 0.72 eV (21% of the mean size) in ωB97M-V, 0.85 (25%) in ωB97M(2) and 0.32 (9.4%) in CCSD(T). On the 3 that burn ligands, the mean absolute error was 1.68 eV (2.7% of the mean size) in ωB97M-V, 1.68 (2.7%) in ωB97M(2) and 0.32 (2.1%) in CCSD(T) (on the 1 that gave a value). No scored case had Rh or Ir.", "enthalpy_at_25_°C_eV": {"CCSD(T)": 9.14, "ωB97M-V": 9.7, "ωB97M(2)": 9.66}}}, "doses": [{"dose": "Sc(N(CH3)2)3", "sum": "Sc(N(CH3)2)3(g) + 3 Al* → Al3Sc(s) + 3 CH3NCH2(g) + 3/2 H2(g)", "steps": [{"step": "Sc(N(CH3)2)3(g) → Sc(N(CH3)2)3*", "rev-vdW-DF2": [-2.76, 0.0, -2.1, 0.1, 1.5], "r²SCAN+rVV10": [-2.94, 0.0, -3.2, -0.9, 0.7], "optB88-vdW": [-2.93, 0.0, -3.0, -0.7, 0.9], "RPBE": [-0.75, 0.0, 3.2, 2.7, 1.9]}, {"step": "Sc(N(CH3)2)3* → Sc(CH3NCH2)(N(CH3)2)2* + H*", "rev-vdW-DF2": [-0.02, 0.75, 6.7, 7.8, 8.6], "r²SCAN+rVV10": [-0.12, 0.79, 6.2, 7.4, 8.3], "optB88-vdW": [0.06, 0.81, 6.0, 7.3, 8.1], "RPBE": [0.18, 0.91, 5.0, 6.4, 7.4], "bonds_at_the_saddle": "C–H 1.75 Å", "log10_prefactor": 14.4}, {"step": "Sc(CH3NCH2)(N(CH3)2)2* → Sc(N(CH3)2)2* + CH3NCH2*", "rev-vdW-DF2": [-0.26, 0.42, 8.5, 9.3, 9.9], "r²SCAN+rVV10": [-0.31, 0.44, 8.3, 9.1, 9.7], "optB88-vdW": [-0.23, 0.44, 8.4, 9.2, 9.8], "RPBE": [-0.18, 0.24, 10.4, 10.9, 11.2], "bonds_at_the_saddle": "Sc–N 3.30 Å", "log10_prefactor": 13.0}, {"step": "Sc(N(CH3)2)2* → Sc(CH3NCH2)(N(CH3)2)* + H*", "rev-vdW-DF2": [-0.03, 0.82, 5.8, 7.1, 8.0], "r²SCAN+rVV10": [-0.05, 0.89, 5.1, 6.5, 7.5], "optB88-vdW": [-0.02, 0.86, 5.4, 6.7, 7.7], "RPBE": [0.16, 0.94, 4.5, 6.0, 7.1], "bonds_at_the_saddle": "C–H 1.78 Å", "log10_prefactor": 14.3}, {"step": "Sc(CH3NCH2)(N(CH3)2)* → Sc(N(CH3)2)* + CH3NCH2*", "rev-vdW-DF2": [0.2, 1.0, 1.9, 3.8, 5.1], "r²SCAN+rVV10": [0.15, 1.1, 0.8, 2.9, 4.3], "optB88-vdW": [0.24, 1.0, 1.9, 3.8, 5.1], "RPBE": [0.24, 1.03, 1.6, 3.6, 4.9], "bonds_at_the_saddle": "Sc–C 2.81 Å", "log10_prefactor": 12.6}, {"step": "Sc(N(CH3)2)* → Sc(CH3NCH2)* + H*", "rev-vdW-DF2": [0.01, 0.9, 4.7, 6.2, 7.2], "r²SCAN+rVV10": [0.04, 1.02, 3.5, 5.2, 6.4], "optB88-vdW": [0.01, 0.91, 4.6, 6.1, 7.1], "RPBE": [0.17, 0.99, 3.8, 5.4, 6.6], "bonds_at_the_saddle": "C–H 1.86 Å", "log10_prefactor": 14.1}, {"step": "Sc(CH3NCH2)* → Sc* + CH3NCH2*", "rev-vdW-DF2": [0.44, 0.98, 2.2, 4.0, 5.3], "r²SCAN+rVV10": [0.44, 1.04, 1.6, 3.5, 4.8], "optB88-vdW": [0.45, 0.96, 2.4, 4.2, 5.4], "RPBE": [0.53, 1.08, 1.2, 3.1, 4.5], "bonds_at_the_saddle": "Sc–N 2.21 Å", "log10_prefactor": 12.6}, {"step": "CH3NCH2* → CH3NCH2(g)", "times": "3", "rev-vdW-DF2": [2.03, 2.03, -3.4, 0.2, 2.8], "r²SCAN+rVV10": [2.21, 2.21, -5.3, -1.3, 1.4], "optB88-vdW": [2.06, 2.06, -3.7, 0.0, 2.6], "RPBE": [1.06, 1.06, 6.9, 8.8, 10.0], "log10_prefactor": 18.1}, {"step": "2 H* → H2*", "times": "3/2", "note": "Its top is the highest of several saddles.", "rev-vdW-DF2": [0.59, 1.05, 2.3, 4.3, 5.6], "r²SCAN+rVV10": [0.71, 1.14, 1.3, 3.5, 4.9], "optB88-vdW": [0.6, 1.1, 1.8, 3.8, 5.2], "RPBE": [0.52, 1.03, 2.5, 4.4, 5.8], "bonds_at_the_saddle": "H–H 1.01 Å", "log10_prefactor": 13.5}, {"step": "H2* → H2(g)", "times": "3/2", "rev-vdW-DF2": [0.28, 0.28, 11.8, 12.1, 12.3], "r²SCAN+rVV10": [0.3, 0.3, 11.5, 11.9, 12.2], "optB88-vdW": [0.27, 0.27, 11.9, 12.2, 12.4], "RPBE": [0.09, 0.09, 13.0, 13.1, 13.1], "log10_prefactor": 14.6}, {"step": "Sc* → Sc(s)", "reaction_energy_eV": {"rev-vdW-DF2": -0.43, "r²SCAN+rVV10": -0.4, "optB88-vdW": -0.45, "RPBE": -0.41}}, {"step": "Sc(s) + Al* → ScAl(s)", "reaction_energy_eV": {"rev-vdW-DF2": -1.0, "r²SCAN+rVV10": -1.02, "optB88-vdW": -0.94, "RPBE": -0.97}}, {"step": "ScAl(s) + Al* → ScAl2(s)", "reaction_energy_eV": {"rev-vdW-DF2": -0.59, "r²SCAN+rVV10": -0.7, "optB88-vdW": -0.53, "RPBE": -0.67}}, {"step": "ScAl2(s) + Al* → Al3Sc(s)", "reaction_energy_eV": {"rev-vdW-DF2": -0.48, "r²SCAN+rVV10": -0.39, "optB88-vdW": -0.41, "RPBE": -0.42}}]}, {"dose": "Al(C2H5)3", "sum": "3 Al(C2H5)3(g) → 3 Al* + 9 C2H4(g) + 9/2 H2(g)", "steps": [{"step": "Al(C2H5)3(g) → Al(C2H5)3*", "times": "3", "rev-vdW-DF2": [-1.43, 0.0, 4.9, 4.8, 4.8], "r²SCAN+rVV10": [-1.47, 0.0, 4.9, 4.8, 4.8], "optB88-vdW": [-1.49, 0.0, 4.9, 4.8, 4.8], "RPBE": [-0.05, 0.0, -0.3, -0.2, -0.2]}, {"step": "Al(C2H5)3* → Al(C2H5)2* + C2H5*", "times": "3", "rev-vdW-DF2": [-0.34, 0.18, 10.1, 10.4, 10.7], "r²SCAN+rVV10": [-0.45, 0.13, 10.6, 10.9, 11.0], "optB88-vdW": [-0.25, 0.21, 9.7, 10.1, 10.4], "RPBE": [-0.36, 0.24, 9.4, 9.9, 10.2], "bonds_at_the_saddle": "Al–C 2.63 Å", "log10_prefactor": 12.0}, {"step": "Al(C2H5)2* → Al(C2H5)* + C2H5*", "times": "3", "rev-vdW-DF2": [0.02, 0.78, 3.9, 5.3, 6.3], "r²SCAN+rVV10": [-0.1, 0.72, 4.6, 5.9, 6.8], "optB88-vdW": [0.07, 0.83, 3.4, 4.9, 6.0], "RPBE": [0.06, 0.93, 2.4, 4.1, 5.2], "bonds_at_the_saddle": "Al–C 2.52 Å", "log10_prefactor": 12.2}, {"step": "Al(C2H5)* → Al* + C2H5*", "times": "3", "rev-vdW-DF2": [0.2, 1.14, 1.5, 3.5, 4.9], "r²SCAN+rVV10": [0.19, 1.31, -0.3, 2.0, 3.7], "optB88-vdW": [0.25, 1.14, 1.5, 3.5, 4.9], "RPBE": [0.58, 1.38, -1.1, 1.4, 3.2], "bonds_at_the_saddle": "Al–C 2.93 Å", "log10_prefactor": 13.5}, {"step": "C2H5* → C2H4* + H*", "times": "9", "rev-vdW-DF2": [0.0, 0.81, 6.4, 7.7, 8.7], "r²SCAN+rVV10": [-0.04, 0.92, 5.2, 6.7, 7.8], "optB88-vdW": [-0.01, 0.8, 6.5, 7.8, 8.7], "RPBE": [0.17, 0.78, 6.6, 7.9, 8.8], "bonds_at_the_saddle": "C–H 1.54 Å", "log10_prefactor": 14.8}, {"step": "C2H4* → C2H4(g)", "times": "9", "rev-vdW-DF2": [0.99, 0.99, 6.5, 8.3, 9.5], "r²SCAN+rVV10": [1.14, 1.14, 4.9, 6.9, 8.3], "optB88-vdW": [0.96, 0.96, 6.8, 8.5, 9.7], "RPBE": [0.26, 0.26, 13.0, 13.1, 13.1], "log10_prefactor": 17.0}, {"step": "2 H* → H2*", "times": "9/2", "values": "as above"}, {"step": "H2* → H2(g)", "times": "9/2", "values": "as above"}]}]}, "competing_reactions": {"fastest_steps_of_each_reactant_and_ligand": {"Sc(N(CH3)2)3*": [{"step": "Sc(N(CH3)2)3* → Sc(CH3NCH2)(N(CH3)2)2* + H*", "values": "as above"}, {"step": "Sc(N(CH3)2)3* → Sc(N(CH3)2)2* + N(CH3)2*", "rev-vdW-DF2": [0.18, 0.74, 6.0, 7.3, 8.3], "r²SCAN+rVV10": [0.12, 0.74, 6.0, 7.3, 8.3], "optB88-vdW": [0.27, 0.82, 5.2, 6.6, 7.7], "RPBE": [0.24, 0.48, 8.8, 9.6, 10.2], "bonds_at_the_saddle": "Sc–N 3.93 Å", "log10_prefactor": 13.8}, {"step": "Sc(N(CH3)2)3* + H* → Sc(N(CH3)2)2* + HN(CH3)2*", "note": "Its top is the highest of several saddles.", "rev-vdW-DF2": [0.24, 1.01, 3.2, 5.1, 6.4], "r²SCAN+rVV10": [0.19, 1.06, 2.7, 4.6, 6.0], "optB88-vdW": [0.39, 1.1, 2.2, 4.3, 5.7], "RPBE": [0.05, 0.94, 4.0, 5.7, 7.0], "bonds_at_the_saddle": "Sc–N 2.13 Å, N–H 1.54 Å", "log10_prefactor": 14.0}, {"step": "Sc(N(CH3)2)3* → Sc(N(CH3)2)3(g)", "rev-vdW-DF2": [2.76, 2.76, -8.5, -3.6, -0.1], "r²SCAN+rVV10": [2.94, 2.94, -10.4, -5.2, -1.5], "optB88-vdW": [2.93, 2.93, -10.4, -5.1, -1.4], "RPBE": [0.75, 0.75, 12.9, 13.1, 13.1], "log10_prefactor": 20.7}], "Al(C2H5)3*": [{"step": "Al(C2H5)3* → Al(C2H5)2* + C2H5*", "values": "as above"}, {"step": "Al(C2H5)3* → Al(C2H5)3(g)", "rev-vdW-DF2": [1.43, 1.43, 3.5, 6.0, 7.8], "r²SCAN+rVV10": [1.47, 1.47, 3.1, 5.7, 7.5], "optB88-vdW": [1.49, 1.49, 2.8, 5.5, 7.3], "RPBE": [0.05, 0.05, 13.0, 13.1, 13.1], "log10_prefactor": 18.6}], "N(CH3)2*": [{"step": "N(CH3)2* → CH3NCH2* + H*", "rev-vdW-DF2": [-0.46, 0.77, 6.2, 7.4, 8.2], "r²SCAN+rVV10": [-0.55, 0.83, 5.5, 6.8, 7.7], "optB88-vdW": [-0.45, 0.81, 5.7, 7.0, 7.8], "RPBE": [-0.24, 0.92, 4.6, 6.0, 7.0], "bonds_at_the_saddle": "C–H 1.75 Å", "log10_prefactor": 14.1}], "C2H5*": [{"step": "C2H5* → C2H4* + H*", "values": "as above"}, {"step": "C2H5* → CH3CH* + H*", "rev-vdW-DF2": [-0.35, 0.89, 4.8, 6.2, 7.3], "r²SCAN+rVV10": [-0.41, 0.94, 4.4, 5.9, 7.0], "optB88-vdW": [-0.37, 0.93, 4.5, 6.0, 7.0], "RPBE": [-0.22, 1.0, 3.7, 5.3, 6.5], "bonds_at_the_saddle": "C–H 1.61 Å", "log10_prefactor": 14.1}, {"step": "C2H5* → CH2* + CH3*", "rev-vdW-DF2": [-0.26, 1.8, -5.0, -1.8, 0.5], "r²SCAN+rVV10": [-0.33, 1.92, -6.3, -2.9, -0.4], "optB88-vdW": [-0.3, 1.76, -4.6, -1.5, 0.8], "RPBE": [-0.13, 1.81, -5.1, -1.8, 0.5], "bonds_at_the_saddle": "C–C 2.18 Å", "log10_prefactor": 14.1}]}, "the_precursor_alone": {"about": "One dose and purge of the precursor on the clean face at 400 °C, in rev-vdW-DF2's simulation.", "gases_given_off_less_taken_up_per_nm2": {"H2(g)": 14, "[Sc(N(CH3)2)3]2(g)": -0.7, "Sc(N(CH3)2)3(g)": -0.15, "C2H4(g)": 0.054, "C2H2(g)": 0.029, "HCN(g)": 0.025, "CH3NCH2(g)": 0.014}, "left_on_each_nm2": {"N*": 4.6, "C2*": 4.2, "C*": 0.7, "Al*": 0.072}, "one_of_its_routes": "4 Al3Sc(s) + [Sc(N(CH3)2)3]2(g) → 6 ScAl2(s) + 18 H2(g) + 6 C2* + 6 N*", "steps": [{"step": "[Sc(N(CH3)2)3]2(g) → 2 Sc(N(CH3)2)3*", "rev-vdW-DF2": [-3.09, 0.0, 3.6, 3.6, 3.6], "r²SCAN+rVV10": [-3.24, 0.0, 3.6, 3.6, 3.6], "optB88-vdW": [-3.27, 0.0, 3.6, 3.6, 3.6], "RPBE": [-0.07, 0.0, -6.4, -7.7, -9.3]}, {"step": "Sc(N(CH3)2)3* → Sc(CH3NCH2)(N(CH3)2)2* + H*", "times": "2", "values": "as above"}, {"step": "Sc(CH3NCH2)(N(CH3)2)2* → Sc(N(CH3)2)2* + CH3NCH2*", "times": "2", "values": "as above"}, {"step": "Sc(N(CH3)2)2* → Sc(CH3NCH2)(N(CH3)2)* + H*", "times": "2", "values": "as above"}, {"step": "Sc(CH3NCH2)(N(CH3)2)* → Sc(N(CH3)2)* + CH3NCH2*", "times": "2", "values": "as above"}, {"step": "Sc(N(CH3)2)* → Sc(CH3NCH2)* + H*", "times": "2", "values": "as above"}, {"step": "Sc(CH3NCH2)* → Sc* + CH3NCH2*", "times": "2", "values": "as above"}, {"step": "CH3NCH2* → CH3NCH* + H*", "times": "6", "rev-vdW-DF2": [0.09, 0.61, 7.7, 8.7, 9.3], "r²SCAN+rVV10": [0.1, 0.67, 7.1, 8.2, 8.9], "optB88-vdW": [0.07, 0.63, 7.5, 8.5, 9.2], "RPBE": [0.13, 0.65, 7.3, 8.3, 9.0], "bonds_at_the_saddle": "C–H 1.62 Å", "log10_prefactor": 14.1}, {"step": "CH3NCH* → CH3N* + CH*", "times": "6", "rev-vdW-DF2": [-0.6, 0.8, 5.4, 6.7, 7.7], "r²SCAN+rVV10": [-0.79, 0.77, 5.6, 6.9, 7.9], "optB88-vdW": [-0.72, 0.73, 6.0, 7.3, 8.2], "RPBE": [-0.42, 0.94, 3.8, 5.5, 6.6], "bonds_at_the_saddle": "C–N 2.02 Å", "log10_prefactor": 13.7}, {"step": "CH3N* → CH2N* + H*", "times": "6", "rev-vdW-DF2": [0.66, 0.95, 4.4, 5.9, 7.0], "r²SCAN+rVV10": [0.74, 1.02, 3.7, 5.3, 6.4], "optB88-vdW": [0.65, 0.98, 4.1, 5.6, 6.7], "RPBE": [0.72, 1.02, 3.6, 5.3, 6.4], "bonds_at_the_saddle": "C–H 1.79 Å", "log10_prefactor": 14.2}, {"step": "CH2N* → HCN* + H*", "times": "6", "rev-vdW-DF2": [0.25, 1.0, 3.6, 5.1, 6.3], "r²SCAN+rVV10": [0.11, 1.0, 3.5, 5.1, 6.2], "optB88-vdW": [0.2, 1.02, 3.3, 4.9, 6.1], "RPBE": [0.44, 1.08, 2.7, 4.5, 5.7], "bonds_at_the_saddle": "C–H 1.59 Å", "log10_prefactor": 13.9}, {"step": "HCN* → CH* + N*", "times": "6", "rev-vdW-DF2": [-0.53, 0.59, 7.3, 8.4, 9.1], "r²SCAN+rVV10": [-0.58, 0.62, 7.1, 8.2, 9.0], "optB88-vdW": [-0.65, 0.53, 8.0, 9.0, 9.6], "RPBE": [-0.47, 0.72, 6.0, 7.3, 8.2], "bonds_at_the_saddle": "C–N 2.14 Å", "log10_prefactor": 13.6}, {"step": "2 CH* → C2H2*", "times": "6", "rev-vdW-DF2": [-0.45, 0.61, 6.1, 7.3, 8.1], "r²SCAN+rVV10": [-0.24, 0.81, 3.9, 5.5, 6.5], "optB88-vdW": [-0.34, 0.67, 5.4, 6.7, 7.6], "RPBE": [-0.64, 0.54, 6.8, 7.9, 8.6], "bonds_at_the_saddle": "C–C 2.39 Å", "log10_prefactor": 12.6}, {"step": "C2H2* → CHC* + H*", "times": "6", "rev-vdW-DF2": [0.38, 1.45, -0.4, 2.0, 3.7], "r²SCAN+rVV10": [0.25, 1.52, -1.2, 1.4, 3.2], "optB88-vdW": [0.35, 1.47, -0.7, 1.8, 3.5], "RPBE": [0.59, 1.52, -1.3, 1.3, 3.1], "bonds_at_the_saddle": "C–H 1.57 Å", "log10_prefactor": 14.7}, {"step": "CHC* → C2* + H*", "times": "6", "rev-vdW-DF2": [-0.21, 0.88, 5.0, 6.4, 7.5], "r²SCAN+rVV10": [-0.19, 1.01, 3.7, 5.4, 6.5], "optB88-vdW": [-0.26, 0.89, 4.9, 6.4, 7.4], "RPBE": [-0.07, 0.99, 3.9, 5.5, 6.7], "bonds_at_the_saddle": "C–H 1.58 Å", "log10_prefactor": 14.2}, {"step": "2 H* → H2*", "times": "18", "values": "as above"}, {"step": "H2* → H2(g)", "times": "18", "values": "as above"}, {"step": "Sc* → Sc(s)", "times": "2", "values": "as above"}, {"step": "Al3Sc(s) → ScAl2(s) + Al*", "times": "4", "reaction_energy_eV": {"rev-vdW-DF2": 0.48, "r²SCAN+rVV10": 0.39, "optB88-vdW": 0.41, "RPBE": 0.42}}, {"step": "1/2 Sc(s) + Al* → 1/2 ScAl2(s)", "times": "4", "reaction_energy_eV": {"rev-vdW-DF2": -0.8, "r²SCAN+rVV10": -0.86, "optB88-vdW": -0.74, "RPBE": -0.82}}]}, "by_thermodynamics": {"about": "Each reactant's most favourable overall reaction by itself or with the film, whatever its rate, among the calculated solids and this network's gases, by rev-vdW-DF2's free energy at 300 °C.", "Sc(N(CH3)2)3": {"reaction": "16/3 Al3Sc(s) + [Sc(N(CH3)2)3]2(g) → 4 Al4C3(s) + 4/3 ScH2(s) + 6 ScN(s) + 50/3 H2(g)", "electronic energy, and free energy at 200, 300 and 400 °C with each gas at 1 bar, in eV": {"rev-vdW-DF2": [-13.16, -24.7, -26.25, -27.86], "r²SCAN+rVV10": [-14.55, -26.09, -27.64, -29.25], "optB88-vdW": [-15.9, -27.44, -28.99, -30.6], "RPBE": [-5.97, -17.51, -19.07, -20.67]}, "agreement": "The functionals agree on the sign at 300 °C, where they differ by up to 9.92 eV, or 39% of its mean size."}, "Al(C2H5)3": {"reaction": "7/3 Al3Sc(s) + Al(C2H5)3(g) → 2 Al4C3(s) + 7/3 ScH2(s) + 31/6 H2(g)", "electronic energy, and free energy at 200, 300 and 400 °C with each gas at 1 bar, in eV": {"rev-vdW-DF2": [-1.56, -4.49, -4.79, -5.09], "r²SCAN+rVV10": [-1.94, -4.86, -5.16, -5.47], "optB88-vdW": [-2.59, -5.52, -5.81, -6.12], "RPBE": [1.66, -1.27, -1.56, -1.87]}, "agreement": "The functionals agree on the sign at 300 °C, where they differ by up to 4.25 eV, or 98% of its mean size."}}, "decomposition_in_the_gas": {"method": "Single points in Gaussian bases in our DFT code, on PBE0-D3(BJ) structures, for the single steps that a search with the learned potential OrbMol-v2 found likeliest. Saddles have transition-state theory's rates, and bonds that break without one a ceiling, from rejoining at every collision. The rates are for 10 Pa of the vapour in 100 Pa of N2, and are forward ones alone, so less is lost where the products rejoin. Surfaces, chains and routes of several steps aren't counted, and can be far faster. Against 5 measured rates of silanes' and aluminium alkyls' eliminations at high pressure, the rates were off by a mean factor of 18.1 in ωB97M-V, 19.8 in PBE0-D3(BJ) and 86.0 in r²SCAN-D4. As free-energy barriers, in ωB97M-V, 8 differences between them of over 0.2 eV (0.68 on average) were 29% off, and 100% had the right sign. So ωB97M-V missed our pass mark (tenfold, with differences under 50% off and 85% right in sign). No transition metal's rate was checked, nor the slowing at low pressure. These rates aren't in the simulation.", "Sc(N(CH3)2)3": {"fastest_at_400_°C": "Sc(N(CH3)2)3 → ScH(N(CH3)2)2 + CH3NCH2", "doubts": ["These are the rates of the route through single Sc(N(CH3)2)3 alone, and neither the vapour's rate nor a ceiling on it: at 300 °C it's mostly oligomers, which may decompose far faster by themselves."], "log10 of the calculated channels' forward rate per second at 200, 300 and 400 °C": {"ωB97M-V": [-8.9, -2.8, 1.4], "PBE0-D3(BJ)": [-10.2, -3.9, 0.6], "r²SCAN-D4": [-9.3, -3.1, 1.2], "ωB97M(2)": [-10.0, -3.7, 0.7], "CCSD(T)": [-9.9, -3.6, 0.8]}, "notes_on_the_results": {"doubts": ["The splitting of Sc2(N(CH3)2)6 isn't counted as decomposition. In ωB97M-V, under 0.1% of the formula units in 10 Pa are single Sc(N(CH3)2)3 at 100 °C, and under 0.1% at 400 °C. The total lacks their reactions with each other, and the oligomers' own channels."]}}, "Al(C2H5)3": {"fastest_at_400_°C": "Al(C2H5)3 → AlH(C2H5)2 + C2H4", "log10 of the calculated channels' forward rate per second at 200, 300 and 400 °C": {"ωB97M-V": [-1.5, 1.0, 2.8], "PBE0-D3(BJ)": [-0.8, 1.6, 3.3], "r²SCAN-D4": [0.5, 2.6, 4.2], "ωB97M(2)": [-2.0, 0.6, 2.4], "CCSD(T)": [-1.8, 0.8, 2.6]}}}}, "simulated_growth": {"about": "Simulated every 25 °C. Growth is the metal's atoms a nm² in the last cycle, and counts from 0.15. It's unlimited, as in chemical vapour deposition, if it's over 30 or if a dose of the precursor by itself still deposits over a quarter as much after 200 to 1,900 s of it, on the shared steps, which lack any traps or routes that this cycle's add. That deposit may then still be changing, by tenfold or more. What one reactant deposits otherwise is named at about that share, and etching is a net loss of the metal. Such rates assume an endless supply of gas. Self-limited growth needn't be saturated, since the cycle may clear the residues that stop a reactant by itself. A window is where growth is self-limited, the metal's share of the deposit is within 9 at.% of the film's, the precursor doesn't go on depositing with its residues, and no foreign solid is named. One is named only if it's favoured at the end of every dose (in unlimited growth, of the precursor's), among the elements and the incomplete set of compounds, nearly all binary, that were calculated. The face also has to hold over one atom a nm² of each of its foreign elements, even if only in whole ligands, so a solid may be favoured within a window too. Of several, the one that gains most for each of its atoms is named, though another may be more stable. All four functionals put every checked deposition from a halide, a carbonyl or RuO4 too far uphill, by about half of its enthalpy's mean size, so a lack of growth, or etching, may be false even where they agree.", "doubt": "Any metal from the precursor by itself grows at this compound face's rates, though it would soon cover the face, so such growth may be false. The precursor's carbon has no sink in the model's main runs, so any that stays shuts the face, and limits the growth by assumption. A lack of deposition by the precursor alone, or a window's upper end, is therefore no sign that it's stable. In the other limit, if its carbon can also become graphite with no barrier, which may be too easy, the precursor alone first goes on depositing at 550 °C in rev-vdW-DF2. Only bare C atoms and chains become graphite, so any other fragments can jam the face, and delay that by over 100 K.", "rev-vdW-DF2": {"outcomes": {"50 to 225 °C": "no growth of Al3Sc, with solid ScN favoured", "250 to 300 °C": "no growth of Al3Sc, with solid C favoured", "325 to 350 °C": "no growth of Al3Sc, with solid C favoured; the co-reactant by itself, from the clean face, goes on depositing its own metal", "375 to 650 °C": "the cycles deposit an excess of the co-reactant's metal, with solid C favoured; the co-reactant by itself, from the clean face, goes on depositing its own metal"}, "°C": [100, 150, 200, 250, 300, 350, 400], "Sc in a cycle": [0, 0, 0, 0, 0, 0, 0], "Al in a cycle": [0, 0, 0, 0, 0.084, 0.82, 5.6], "Sc from the precursor alone, with no sink for its carbon": [0, 0, 0, 0, 0, 0, 0], "Sc from the precursor alone, if its residues can form solids, and its carbon graphite, with no barrier": [0, 0.019, 0, 0.0078, 0, 0, 0], "atoms from Al(C2H5)3 alone, in one dose after a long exposure of the clean face": [0.011, 0, 0, 0, 0.13, 1.2, 8.6], "still_changing_in_the_last_cycle": "75, 300 and 500 °C", "C left in broken ligands by its first dose": [6.0, 8.7, 9.0, 9.2, 9.2, 9.1, 9.1], "at_350_°C_where_the_cycles_give_no_growth": {"left_on_each_nm2": {"Al*": 14, "C2*": 4.7, "N*": 4.6, "Al(C2H5)*": 2.6}}}, "r²SCAN+rVV10": {"outcomes": {"50 to 175 °C": "no growth of Al3Sc, with solid ScN favoured", "200 to 350 °C": "no growth of Al3Sc, with solid C favoured", "375 to 400 °C": "no growth of Al3Sc, with solid C favoured; the co-reactant by itself, from the clean face, goes on depositing its own metal", "425 to 650 °C": "the cycles deposit an excess of the co-reactant's metal, with solid C favoured; the co-reactant by itself, from the clean face, goes on depositing its own metal"}, "°C": [100, 150, 200, 250, 300, 350, 400], "Sc in a cycle": [0, 0, 0, 0, 0, 0, 0], "Al in a cycle": [0, 0, 0, 0, 0, 0, 0.77], "Sc from the precursor alone, with no sink for its carbon": [0.011, 0, 0, 0, 0, 0, 0], "Sc from the precursor alone, if its residues can form solids, and its carbon graphite, with no barrier": [0.011, 0, 0.022, 0, 0.022, 0, 0], "atoms from Al(C2H5)3 alone, in one dose after a long exposure of the clean face": [0, 0, 0, 0, 0, 0.11, 1.2], "still_changing_in_the_last_cycle": "100 and 525 °C", "C left in broken ligands by its first dose": [5.8, 7.6, 8.5, 8.8, 9.0, 8.9, 8.8], "at_400_°C_where_the_cycles_give_no_growth": {"left_on_each_nm2": {"Al*": 14, "N*": 4.5, "C2*": 4.1, "Al(C2H5)*": 3.1}}}, "optB88-vdW": {"outcomes": {"50 to 225 °C": "no growth of Al3Sc, with solid ScN favoured", "250 to 300 °C": "no growth of Al3Sc, with solid C favoured", "325 to 350 °C": "no growth of Al3Sc, with solid C favoured; the co-reactant by itself, from the clean face, goes on depositing its own metal", "375 to 650 °C": "the cycles deposit an excess of the co-reactant's metal, with solid C favoured; the co-reactant by itself, from the clean face, goes on depositing its own metal"}, "°C": [100, 150, 200, 250, 300, 350, 400], "Sc in a cycle": [0, 0, 0, 0, 0, 0, 0], "Al in a cycle": [0.0054, 0, 0, 0, 0.055, 0.68, 4.8], "Sc from the precursor alone, with no sink for its carbon": [0, 0, 0, 0, 0, 0, 0], "Sc from the precursor alone, if its residues can form solids, and its carbon graphite, with no barrier": [0, 0.017, 0, 0.014, 0, 0, 0], "atoms from Al(C2H5)3 alone, in one dose after a long exposure of the clean face": [0.021, 0, 0, 0, 0.018, 1.0, 7.4], "still_changing_in_the_last_cycle": "75 to 100, 300 and 500 to 525 °C", "C left in broken ligands by its first dose": [5.9, 8.6, 8.9, 9.2, 9.2, 9.1, 9.1], "at_350_°C_where_the_cycles_give_no_growth": {"left_on_each_nm2": {"Al*": 14, "C2*": 4.7, "N*": 4.6, "Al(C2H5)*": 3.6}}}, "RPBE": {"outcomes": {"50 to 100 °C": "no growth of Al3Sc", "125 °C": "no growth of Al3Sc, with solid C favoured", "150 to 175 °C": "no growth of Al3Sc, with solid Sc4C3 favoured", "200 to 425 °C": "no growth of Al3Sc; the precursor by itself deposits more if its residues can form Sc2C", "450 to 650 °C": "no growth of Al3Sc; the co-reactant by itself, from the clean face, goes on depositing its own metal; the precursor by itself deposits more if its residues can form Sc2C"}, "°C": [100, 150, 200, 250, 300, 350, 400], "Sc in a cycle": [0, 0.024, 0.011, 0.031, 0.11, 0.02, 0.021], "Al in a cycle": [0, 0.0087, 0.022, 0.038, 0.06, 0.089, 0.12], "Sc from the precursor alone, with no sink for its carbon": [0.013, 0.019, 0.015, 0, 0.02, 0.015, 0.015], "the same if its residues can form solids": [0.013, 0.019, 0.64, 3.5, 5.1, 4.1, 3.2], "Sc from the precursor alone, if its residues can form solids, and its carbon graphite, with no barrier": [0.013, 0.019, 0.68, 3.5, 5.2, 4.1, 3.2], "still_changing_in_the_last_cycle": "175, 225 to 250, 325 to 375, 425 to 550 and 600 to 650 °C", "earlier_cycles_that_did_grow_where_the_last_doesn't,_if_ten_or_more": {"200 °C": 38, "225 °C": 19, "275 °C": 11, "300 °C": 11, "325 °C": 13, "350 °C": 44, "375 °C": 38, "400 °C": 10}, "C left in broken ligands by its first dose": [0.011, 0.042, 0.079, 0.098, 0.15, 0.13, 0.15], "at_400_°C_where_the_cycles_give_no_growth": {"left_on_each_nm2": {"C*": 0.9, "N*": 0.11, "Sc*": 0.061}, "most_limiting_step": "Sc(N(CH3)2)3* → Sc(N(CH3)2)2* + N(CH3)2*, in the dose and purge of Sc(N(CH3)2)3. Its barrier on the bare face is 0.48 eV. Made ten times faster both ways, it raises the growth a few cycles later from 0.022 to 0.18, the most of 23 tried that pile up no residue. Over the last 20 of 200 more cycles the mean growth is 0.17 with that haste, and 0.021 without."}}, "rev-vdW-DF2, if every adsorbate crowds every other": {"50 °C": "no growth of Al3Sc, with solid AlN favoured", "75 to 200 °C": "no growth of Al3Sc, with solid ScN favoured", "225 °C": "no growth of Al3Sc, with solid AlN favoured", "250 to 275 °C": "no growth of Al3Sc, with solid AlN favoured; the co-reactant by itself, from the clean face, goes on depositing its own metal", "300 to 475 °C": "the cycles deposit an excess of the co-reactant's metal, with solid AlN favoured; the co-reactant by itself, from the clean face, goes on depositing its own metal", "500 to 525 °C": "growth, off the film's composition, with solid AlN favoured; the co-reactant by itself, from the clean face, goes on depositing its own metal", "550 °C": "unlimited growth, with solid ScN favoured; the co-reactant by itself, from the clean face, goes on depositing its own metal", "575 °C": "unlimited growth, with solid ScN favoured; the co-reactant by itself, from the clean face, goes on depositing its own metal; the precursor by itself deposits more if its residues can form Sc2C3", "600 to 650 °C": "unlimited growth, with solid ScN favoured; a dose converts or removes nearly all of the main solid within reach, so the amounts may depend on that assumed depth; the co-reactant by itself, from the clean face, goes on depositing its own metal; the precursor by itself deposits more if its residues can form Sc2C3"}}, "one_simulated_cycle": {"about": "Cycle 100 of rev-vdW-DF2's simulation at 400 °C, on each nm². Only the largest amounts are given.", "doses": [{"dose": "Sc(N(CH3)2)3", "gases_given_off_less_taken_up": {"C2H4(g)": 0.24, "H2(g)": 0.13, "Al(C2H5)3(g)": 0.058, "C2H2(g)": 0.0066}, "left_after_its_purge": {"Al*": 14, "C2*": 4.7, "N*": 4.6, "Al(C2H5)*": 0.87, "C*": 0.38}, "change_in_solids": {"Al(s)": 0.36}}, {"dose": "Al(C2H5)3", "gases_given_off_less_taken_up": {"C2H4(g)": 16, "H2(g)": 8.6, "Al(C2H5)3(g)": -5.6, "C2H2(g)": 0.41}, "left_after_its_purge": {"Al*": 14, "C2*": 4.7, "N*": 4.6, "Al(C2H5)*": 1.3, "C*": 0.38}, "change_in_solids": {"Al(s)": 5.2}}]}, "simulated_window_up_to_400_°C": {"rev-vdW-DF2": "none", "r²SCAN+rVV10": "none", "optB88-vdW": "none", "RPBE": "none", "agreement": "No functional has one.", "rev-vdW-DF2, if every adsorbate crowds every other": "none"}}